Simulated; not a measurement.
{"material": "VCoSi on O-terminated diamond(001)", "family": "contacts to diamond", "design": {"semiconductor": "diamond", "face": "(001)", "contact": "VCoSi", "termination": "O"}, "name": "VCoSi on O-terminated diamond(001)", "semiconductor": "diamond", "semiconductor_face": "(001)", "contact": "VCoSi", "contact_structure": "relaxed from COD 8102916", "contact_space_group": "Pnma", "spin": "none, so any magnetic order is left out", "terminating_element": "O", "segregated_element": null, "method": "Periodic cells of alternating semiconductor and contact, each with two interfaces and its own orientation of the contact, which takes the strain. The learned potential PET-MAD chose each cell's endings and arrangement. Our DFT code then relaxed all but the semiconductor's middle in r²SCAN (PAW, 480 eV). A barrier joins r²SCAN's Fermi level to the bulk's HSE06 band edges through the electrostatic potential in that middle, with spin–orbit coupling in the valence edge. It and the interface energy are means of the cell's two interfaces. The interface energy is against the bulk semiconductor and the strained contact, whose strain energy is the learned potential's, at the chemical potentials given, which are in the middle of any range that is left free, and against the pure element for any added atoms. That with no reservoir has each cell at the potentials that favour it least, of those that the two crystals allow. A relaxation has settled once its forces are under 0.12 eV/Å and the next step promises under 0.03 eV, or once they are under 0.35 eV/Å and two steps have gained under 0.03 eV.", "check_against_measurements": {"summary": "This method failed its comparison with measurements on such contacts. Against published hole barriers of 38 contacts on bare or terminated diamond, it was 0.62 eV off (root mean square), and 0.31 eV too high on average. The difference between two contacts or terminations was 0.66 eV off, which ties with the 0.67 eV of predicting none. Compounds and interface energies are unchecked. That comparison came before terminated faces were made to keep their order, and a rerun of most of those cases was no better. The calculated gap is 5.30 eV, against a measured 5.47 (as quoted by Baumann and Nemanich, Journal of Applied Physics 83, 2072, 1998). So these values are this method's, and aren't known to be a real contact's.", "properties": {}}, "notes": ["with one cell, the barrier is that of the arrangement found, and another search could give a different one", "the interface energy includes the added atoms' binding, against their own gas or crystal, so it can be negative", "every interface is clean and at 0 K; the search lets the outer 3 to 4 Å of each crystal mix, which for a reactive metal can take up most or all of the contact, as that may be only 11 Å thick", "the search is short and can miss the lowest arrangement, and the barriers have no image lowering or band bending", "the k-mesh is shifted to leave out the zone's centre, so states at a band's very edge aren't sampled; a negative barrier means that the Fermi level lies in the band, and its size is rough", "VASP supplied the band edges' small steps from the k-mesh to the true extrema, and the spin–orbit shift", "each face has one terminating atom for each of its outer atoms, and the search favoured arrangements that keep that layer on it under the contact"], "electron_barrier_eV": 3.71, "hole_barrier_eV": 1.59, "hse06_band_gap_eV": 5.3, "interface_energy_J_per_m2": -2.73, "interface_energy_with_no_reservoir_J_per_m2": -2.03, "values_are": "means over the cells", "cells_without_a_result": 0, "barrier_standard_error_eV": 0.52, "barrier_standard_error_is": "from the 0.52 eV by which such a contact's cells usually scatter", "chemical_potentials_against_the_elements_eV": {"C": 0.0, "V": -0.55, "Co": -0.55, "Si": -0.55}, "cells": [{"contact_face": "(100)", "contact_strains_percent": [5.2, 1.2], "area_angstrom2": 50.7, "formula": "C136Co20O16Si20V24", "electron_barrier_eV": 3.71, "hole_barrier_eV": 1.59, "interface_energy_J_per_m2": -2.73, "k_mesh": [4, 4, 1], "largest_force_eV_per_angstrom": 0.247, "relaxation_settled": true, "thickest_mixed_layer_angstrom": 0.0, "contact_atoms": 64, "contact_atoms_over_3.6_angstrom_from_the_semiconductors": 53, "structure_from_the_learned_potential": {"lattice_angstrom": [[5.035, 5.035, 0.0], [-5.035, 5.035, 0.0], [-3.671, -1.148, 33.42]], "species": ["V", "V", "V", "V", "Co", "Co", "Si", "Si", "Si", "Si", "Co", "Co", "V", "V", "V", "V", "O", "O", "O", "O", "O", "O", "O", "O", "C", "C", "C", "C", "C", "C", "C", "C", "C", "C", "C", "C", "C", "C", "C", "C", "C", "C", "C", "C", "C", "C", "C", "C", "C", "C", "C", "C", "C", "C", "C", "C", "C", "C", "C", "C", "C", "C", "C", "C", "C", "C", "C", "C", "C", "C", "C", "C", "C", "C", "C", "C", "C", "C", "C", "C", "C", "C", "C", "C", "C", "C", "C", "C", "C", "C", "C", "C", "C", "C", "C", "C", "C", "C", "C", "C", "C", "C", "C", "C", "C", "C", "C", "C", "C", "C", "C", "C", "C", "C", "C", "C", "C", "C", "C", "C", "C", "C", "C", "C", "C", "C", "C", "C", "C", "C", "C", "C", "C", "C", "C", "C", "C", "C", "C", "C", "C", "C", "C", "C", "C", "C", "C", "C", "C", "C", "C", "C", "C", "C", "C", "C", "C", "C", "C", "C", "O", "O", "O", "O", "O", "O", "O", "O", "V", "V", "V", "V", "Co", "Co", "Si", "Si", "Si", "Si", "Co", "Co", "V", "V", "V", "V", "Co", "Co", "Si", "Si", "Si", "Si", "Co", "Co", "V", "V", "V", "V", "Co", "Co", "Si", "Si", "Si", "Si", "Co", "Co", "V", "V", "V", "V", "Co", "Co", "Si", "Si", "Si", "Si", "Co", "Co"], "cartesian_positions_angstrom": [[-2.22, 7.819, -12.549], [0.283, 5.32, -12.524], [-0.175, 2.338, -12.165], [-2.699, 4.836, -12.16], [0.336, 7.903, -11.507], [2.884, 5.368, -11.482], [-2.478, 2.524, -11.111], [0.048, 0.055, -11.096], [1.355, 3.808, -10.873], [-1.23, 6.35, -10.848], [-0.884, 4.092, -10.388], [-3.436, 6.656, -10.312], [1.002, 6.049, -9.674], [3.66, 3.659, -9.444], [-3.638, 3.867, -9.348], [-1.178, 1.345, -9.234], [0.173, 7.595, -8.456], [2.51, 5.117, -8.432], [0.049, 2.461, -8.396], [0.005, 5.062, -8.383], [-2.603, 5.048, -8.369], [-0.072, 9.982, -8.313], [-2.394, 7.562, -8.316], [-2.498, 2.545, -8.309], [0.436, 5.034, -7.094], [0.452, 2.5, -7.088], [2.112, 2.524, -7.071], [0.465, 7.56, -7.058], [2.096, 5.045, -7.07], [-2.972, 5.043, -7.053], [-4.628, 5.026, -6.999], [2.1, 7.553, -7.006], [0.086, 3.774, -6.274], [0.084, 6.293, -6.264], [2.443, 3.779, -6.255], [2.444, 6.29, -6.232], [0.082, 1.259, -6.23], [0.085, 8.804, -6.222], [-2.606, 6.3, -6.234], [-2.602, 3.783, -6.223], [-1.257, 6.291, -5.429], [-1.26, 8.81, -5.421], [-1.255, 3.782, -5.431], [-1.255, 1.261, -5.409], [1.258, 3.777, -5.282], [1.259, 6.289, -5.267], [-3.775, 6.3, -5.256], [-3.772, 3.774, -5.249], [-1.262, 7.555, -4.496], [-1.253, 5.034, -4.495], [-1.26, 2.524, -4.495], [3.78, 5.033, -4.491], [1.256, 5.031, -4.414], [1.26, 7.548, -4.404], [1.258, 2.524, -4.408], [-3.777, 5.036, -4.402], [0.0, 0.0, -3.561], [0.0, 2.518, -3.561], [-2.518, 2.518, -3.561], [-2.518, 5.036, -3.561], [2.518, 2.518, -3.561], [2.518, 5.036, -3.561], [0.0, 5.036, -3.561], [0.0, 7.553, -3.561], [0.0, 1.259, -2.67], [0.0, 3.777, -2.67], [-2.518, 3.777, -2.67], [-2.518, 6.294, -2.67], [2.518, 3.777, -2.67], [2.518, 6.294, -2.67], [0.0, 6.294, -2.67], [0.0, 8.812, -2.67], [-3.777, 3.777, -1.78], [1.259, 1.259, -1.78], [-1.259, 1.259, -1.78], [-1.259, 3.777, -1.78], [-1.259, 6.294, -1.78], [3.777, 3.777, -1.78], [1.259, 3.777, -1.78], [1.259, 6.294, -1.78], [-3.777, 5.036, -0.89], [1.259, 2.518, -0.89], [-1.259, 2.518, -0.89], [-1.259, 5.036, -0.89], [-1.259, 7.553, -0.89], [3.777, 5.036, -0.89], [1.259, 5.036, -0.89], [1.259, 7.553, -0.89], [-2.518, 2.518, 0.0], [-2.518, 5.036, 0.0], [0.0, 0.0, 0.0], [0.0, 2.518, 0.0], [0.0, 5.036, 0.0], [0.0, 7.553, 0.0], [2.518, 2.518, 0.0], [2.518, 5.036, 0.0], [-2.518, 3.777, 0.89], [-2.518, 6.294, 0.89], [0.0, 1.259, 0.89], [0.0, 3.777, 0.89], [0.0, 6.294, 0.89], [0.0, 8.812, 0.89], [2.518, 3.777, 0.89], [2.518, 6.294, 0.89], [-1.259, 1.259, 1.78], [-1.259, 3.777, 1.78], [-3.777, 3.777, 1.78], [1.259, 1.259, 1.78], [1.259, 3.777, 1.78], [1.259, 6.294, 1.78], [-1.259, 6.294, 1.78], [3.777, 3.777, 1.78], [-1.259, 2.518, 2.67], [-1.259, 5.036, 2.67], [-3.777, 5.036, 2.67], [1.259, 2.518, 2.67], [1.259, 5.036, 2.67], [1.259, 7.553, 2.67], [-1.259, 7.553, 2.67], [3.777, 5.036, 2.67], [0.0, 0.0, 3.561], [0.0, 2.518, 3.561], [-2.518, 2.518, 3.561], [-2.518, 5.036, 3.561], [2.518, 2.518, 3.561], [2.518, 5.036, 3.561], [0.0, 5.036, 3.561], [0.0, 7.553, 3.561], [2.512, 6.295, 4.401], [0.002, 1.26, 4.403], [-2.515, 6.295, 4.411], [-0.008, 6.292, 4.411], [-2.517, 3.776, 4.492], [-0.002, 8.811, 4.49], [2.513, 3.776, 4.496], [-0.001, 3.779, 4.501], [-1.266, 1.262, 5.246], [-3.773, 6.297, 5.26], [1.251, 6.282, 5.26], [-1.26, 6.291, 5.279], [-3.773, 3.774, 5.407], [3.773, 3.774, 5.416], [-1.262, 3.78, 5.425], [1.256, 3.768, 5.434], [-3.777, 5.112, 6.22], [3.771, 5.113, 6.212], [1.257, 7.469, 6.23], [-1.254, 2.436, 6.227], [1.259, 5.11, 6.259], [-1.26, 5.118, 6.264], [1.265, 2.427, 6.247], [-1.258, 7.478, 6.255], [-0.006, 0.415, 6.988], [2.514, 7.1, 7.016], [0.003, 2.07, 7.043], [2.532, 5.47, 7.046], [0.005, 7.134, 7.058], [-2.53, 5.469, 7.073], [0.001, 5.476, 7.098], [-2.51, 7.125, 7.092], [4.981, 4.985, 8.305], [-2.523, 4.979, 8.342], [-0.024, 2.461, 8.348], [2.477, 7.461, 8.364], [2.546, 2.552, 8.377], [0.063, 5.097, 8.403], [0.065, 7.576, 8.416], [2.594, 5.149, 8.437], [-3.688, 3.877, 9.227], [-1.136, 1.361, 9.34], [-1.33, 8.707, 9.478], [1.172, 6.206, 9.57], [-3.253, 6.782, 10.27], [-0.794, 4.257, 10.332], [1.419, 3.92, 10.856], [-1.102, 6.454, 10.88], [-4.868, 5.168, 11.094], [-2.371, 2.681, 11.107], [0.45, 7.997, 11.495], [2.97, 5.475, 11.514], [-0.078, 2.423, 12.165], [-2.598, 4.959, 12.177], [0.406, 5.419, 12.539], [2.906, 2.915, 12.544], [-0.167, 9.894, 13.254], [2.348, 7.379, 13.261], [0.138, 7.685, 13.713], [2.661, 5.171, 13.725], [-3.629, 6.438, 13.928], [-1.105, 3.921, 13.923], [-1.43, 6.119, 14.41], [1.091, 3.601, 14.411], [-3.374, 4.17, 15.086], [-0.856, 1.656, 15.089], [-1.372, 8.686, 15.44], [1.137, 6.173, 15.44], [-3.321, 6.743, 16.13], [-0.804, 4.223, 16.128], [-1.12, 6.425, 16.61], [1.4, 3.911, 16.61], [-4.894, 5.172, 16.811], [-2.378, 2.65, 16.81], [0.454, 8.002, 17.289], [2.972, 5.483, 17.29], [-2.633, 4.905, 17.984], [-0.121, 2.398, 17.984], [-2.115, 7.946, 18.332], [0.395, 5.429, 18.335], [-0.172, 9.901, 19.008], [2.353, 7.373, 19.01], [0.158, 7.707, 19.494], [2.662, 5.171, 19.495], [-3.632, 6.429, 19.702], [-1.122, 3.908, 19.718], [-1.421, 6.123, 20.151], [1.087, 3.601, 20.166]]}, "structure_relaxed_in_r2scan": {"lattice_angstrom": [[5.035, 5.035, 0.0], [-5.035, 5.035, 0.0], [-3.723, -1.236, 33.504]], "species": ["V", "V", "V", "V", "Co", "Co", "Si", "Si", "Si", "Si", "Co", "Co", "V", "V", "V", "V", "O", "O", "O", "O", "O", "O", "O", "O", "C", "C", "C", "C", "C", "C", "C", "C", "C", "C", "C", "C", "C", "C", "C", "C", "C", "C", "C", "C", "C", "C", "C", "C", "C", "C", "C", "C", "C", "C", "C", "C", "C", "C", "C", "C", "C", "C", "C", "C", "C", "C", "C", "C", "C", "C", "C", "C", "C", "C", "C", "C", "C", "C", "C", "C", "C", "C", "C", "C", "C", "C", "C", "C", "C", "C", "C", "C", "C", "C", "C", "C", "C", "C", "C", "C", "C", "C", "C", "C", "C", "C", "C", "C", "C", "C", "C", "C", "C", "C", "C", "C", "C", "C", "C", "C", "C", "C", "C", "C", "C", "C", "C", "C", "C", "C", "C", "C", "C", "C", "C", "C", "C", "C", "C", "C", "C", "C", "C", "C", "C", "C", "C", "C", "C", "C", "C", "C", "C", "C", "C", "C", "C", "C", "C", "C", "O", "O", "O", "O", "O", "O", "O", "O", "V", "V", "V", "V", "Co", "Co", "Si", "Si", "Si", "Si", "Co", "Co", "V", "V", "V", "V", "Co", "Co", "Si", "Si", "Si", "Si", "Co", "Co", "V", "V", "V", "V", "Co", "Co", "Si", "Si", "Si", "Si", "Co", "Co", "V", "V", "V", "V", "Co", "Co", "Si", "Si", "Si", "Si", "Co", "Co"], "cartesian_positions_angstrom": [[-2.169, 7.898, -12.57], [0.333, 5.405, -12.568], [-0.156, 2.365, -12.189], [-2.689, 4.898, -12.171], [0.366, 7.95, -11.571], [2.896, 5.427, -11.547], [-2.427, 2.61, -11.128], [0.075, 0.117, -11.115], [1.35, 3.869, -10.9], [-1.182, 6.394, -10.866], [-0.852, 4.173, -10.389], [-3.338, 6.769, -10.263], [1.126, 6.195, -9.594], [3.688, 3.696, -9.453], [-3.664, 3.924, -9.396], [-1.132, 1.348, -9.269], [0.114, 7.631, -8.449], [2.53, 5.098, -8.437], [-0.067, 2.511, -8.331], [0.046, 5.099, -8.406], [-2.591, 5.024, -8.352], [-0.065, 10.021, -8.299], [-2.48, 7.55, -8.381], [-2.614, 2.472, -8.371], [0.449, 5.031, -7.11], [0.428, 2.514, -7.074], [2.096, 2.521, -7.099], [0.438, 7.569, -7.058], [2.104, 5.041, -7.073], [-2.98, 5.04, -7.05], [-4.624, 5.036, -6.995], [2.064, 7.548, -7.032], [0.082, 3.778, -6.257], [0.078, 6.291, -6.265], [2.448, 3.78, -6.261], [2.442, 6.292, -6.239], [0.081, 1.267, -6.222], [0.074, 8.811, -6.219], [-2.598, 6.299, -6.25], [-2.602, 3.779, -6.233], [-1.258, 6.292, -5.437], [-1.259, 8.807, -5.416], [-1.258, 3.777, -5.435], [-1.256, 1.27, -5.414], [1.264, 3.782, -5.276], [1.255, 6.293, -5.266], [-3.771, 6.3, -5.258], [-3.777, 3.771, -5.249], [-1.262, 7.548, -4.498], [-1.258, 5.033, -4.504], [-1.259, 2.525, -4.494], [3.774, 5.04, -4.497], [1.257, 5.036, -4.412], [1.259, 7.551, -4.403], [1.261, 2.522, -4.411], [-3.773, 5.036, -4.402], [0.0, 0.0, -3.561], [0.0, 2.518, -3.561], [-2.518, 2.518, -3.561], [-2.518, 5.036, -3.561], [2.518, 2.518, -3.561], [2.518, 5.036, -3.561], [0.0, 5.036, -3.561], [0.0, 7.553, -3.561], [0.0, 1.259, -2.67], [0.0, 3.777, -2.67], [-2.518, 3.777, -2.67], [-2.518, 6.294, -2.67], [2.518, 3.777, -2.67], [2.518, 6.294, -2.67], [0.0, 6.294, -2.67], [0.0, 8.812, -2.67], [-3.777, 3.777, -1.78], [1.259, 1.259, -1.78], [-1.259, 1.259, -1.78], [-1.259, 3.777, -1.78], [-1.259, 6.294, -1.78], [3.777, 3.777, -1.78], [1.259, 3.777, -1.78], [1.259, 6.294, -1.78], [-3.777, 5.036, -0.89], [1.259, 2.518, -0.89], [-1.259, 2.518, -0.89], [-1.259, 5.036, -0.89], [-1.259, 7.553, -0.89], [3.777, 5.036, -0.89], [1.259, 5.036, -0.89], [1.259, 7.553, -0.89], [-2.518, 2.518, 0.0], [-2.518, 5.036, 0.0], [0.0, 0.0, 0.0], [0.0, 2.518, 0.0], [0.0, 5.036, 0.0], [0.0, 7.553, 0.0], [2.518, 2.518, 0.0], [2.518, 5.036, 0.0], [-2.518, 3.777, 0.89], [-2.518, 6.294, 0.89], [0.0, 1.259, 0.89], [0.0, 3.777, 0.89], [0.0, 6.294, 0.89], [0.0, 8.812, 0.89], [2.518, 3.777, 0.89], [2.518, 6.294, 0.89], [-1.259, 1.259, 1.78], [-1.259, 3.777, 1.78], [-3.777, 3.777, 1.78], [1.259, 1.259, 1.78], [1.259, 3.777, 1.78], [1.259, 6.294, 1.78], [-1.259, 6.294, 1.78], [3.777, 3.777, 1.78], [-1.259, 2.518, 2.67], [-1.259, 5.036, 2.67], [-3.777, 5.036, 2.67], [1.259, 2.518, 2.67], [1.259, 5.036, 2.67], [1.259, 7.553, 2.67], [-1.259, 7.553, 2.67], [3.777, 5.036, 2.67], [0.0, 0.0, 3.561], [0.0, 2.518, 3.561], [-2.518, 2.518, 3.561], [-2.518, 5.036, 3.561], [2.518, 2.518, 3.561], [2.518, 5.036, 3.561], [0.0, 5.036, 3.561], [0.0, 7.553, 3.561], [2.515, 6.294, 4.404], [0.001, 1.262, 4.403], [-2.514, 6.297, 4.409], [-0.002, 6.292, 4.414], [-2.517, 3.776, 4.496], [0.0, 8.81, 4.495], [2.517, 3.775, 4.5], [-0.0, 3.778, 4.503], [-1.265, 1.263, 5.249], [-3.77, 6.3, 5.255], [1.256, 6.283, 5.266], [-1.256, 6.293, 5.277], [-3.773, 3.777, 5.415], [3.773, 3.772, 5.422], [-1.258, 3.782, 5.43], [1.258, 3.771, 5.435], [-3.773, 5.116, 6.216], [3.774, 5.11, 6.215], [1.255, 7.473, 6.234], [-1.26, 2.439, 6.231], [1.26, 5.105, 6.264], [-1.257, 5.118, 6.265], [1.261, 2.435, 6.25], [-1.258, 7.478, 6.264], [-0.002, 0.419, 6.99], [2.511, 7.098, 7.029], [0.001, 2.064, 7.05], [2.533, 5.472, 7.058], [0.007, 7.13, 7.067], [-2.528, 5.466, 7.068], [0.003, 5.475, 7.115], [-2.519, 7.13, 7.102], [4.986, 4.979, 8.295], [-2.526, 4.964, 8.321], [-0.012, 2.455, 8.352], [2.47, 7.453, 8.371], [2.515, 2.555, 8.387], [0.062, 5.086, 8.416], [0.065, 7.573, 8.426], [2.594, 5.148, 8.45], [-3.69, 3.904, 9.259], [-1.111, 1.372, 9.39], [-1.312, 8.718, 9.456], [1.163, 6.186, 9.594], [-3.266, 6.783, 10.227], [-0.824, 4.208, 10.378], [1.388, 3.884, 10.874], [-1.149, 6.408, 10.903], [-4.887, 5.144, 11.109], [-2.396, 2.642, 11.122], [0.42, 7.962, 11.543], [2.946, 5.437, 11.57], [-0.108, 2.374, 12.172], [-2.648, 4.909, 12.196], [0.407, 5.412, 12.564], [2.898, 2.904, 12.569], [-0.198, 9.86, 13.266], [2.322, 7.344, 13.265], [0.115, 7.656, 13.759], [2.636, 5.138, 13.778], [-3.657, 6.402, 13.947], [-1.135, 3.884, 13.934], [-1.459, 6.079, 14.442], [1.057, 3.561, 14.444], [-3.396, 4.141, 15.13], [-0.879, 1.628, 15.132], [-1.404, 8.643, 15.481], [1.103, 6.134, 15.481], [-3.348, 6.71, 16.146], [-0.831, 4.192, 16.14], [-1.149, 6.39, 16.645], [1.37, 3.875, 16.644], [-4.924, 5.134, 16.857], [-2.409, 2.615, 16.856], [0.429, 7.969, 17.361], [2.947, 5.452, 17.356], [-2.664, 4.868, 18.022], [-0.155, 2.36, 18.022], [-2.133, 7.924, 18.368], [0.381, 5.404, 18.369], [-0.198, 9.858, 19.057], [2.318, 7.342, 19.059], [0.122, 7.665, 19.565], [2.643, 5.145, 19.556], [-3.657, 6.403, 19.725], [-1.14, 3.881, 19.744], [-1.452, 6.089, 20.235], [1.066, 3.572, 20.234]]}}], "notes_on_the_results": {"notes": ["the search could add or remove atoms at the chemical potentials given, as if from a reservoir, and the interface energy includes what that gained; had the two crystals been their only source, with pure elements left over, the same cells would give −2.03 J/m², or less if those elements reacted in turn"]}, "run_times": ["structure search with the learned potential PET-MAD, 2 runs (198 to 216 atoms): 1,629 to 1,661 s each on 16 vCPUs (AMD EPYC).", "r²SCAN relaxation in our DFT code (216 atoms): 342 s on 16 vCPUs (AMD EPYC).", "r²SCAN single point in our DFT code (216 atoms): 1,428 s on 16 vCPUs (AMD EPYC)."]}